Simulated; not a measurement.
{"formula": "KCuO", "space_group": "I4/mmm", "property": "relaxed structure and formation energy", "method": {"name": "r²SCAN", "program": "dft", "known_error": "On oxides and halides in our tests, it missed measured formation enthalpies by 0.07 eV per atom and volumes by 1% on average. Its competing phases and elements may have used one too. Put on one zero, their energies agreed within 0.13 meV per atom in nine of ten, but about one magnetic run in fifty ended in another state."}, "notes": ["A learned potential took the relaxation's first steps, and DFT finished it. No distortion of lower symmetry was looked for, except any that an order of spins or orbitals brings, so the crystal may be unstable against one.", "The hull is built from a list of measured and predicted phases of these elements, in the same method. Most of those were relaxed by a learned potential and then loosely by DFT, which in a few left the potential's cell as it was.", "In our tests the cohesive energies of 22 transition metals missed by 0.4 eV per atom on average, and a compound carries its elements' errors in proportion.", "The formation energy is relative to bcc K, fcc Cu and O₂ molecules.", "r²SCAN binds monovalent Cu in oxides too weakly against divalent Cu and the metal, by about 0.1 eV for each Cu atom in our test against measurement. So it makes Cu₂O unstable against CuO and Cu, though the real one is stable.", "r²SCAN puts Cu's and Ag's filled d levels too high, so such a compound's gap is typically 0.8 to 1.5 eV too narrow, and can close."], "structure": {"cell": {"a": 9.247, "c": 5.486}, "sites": [["K", "8i", 0.3105, 0, 0], ["Cu", "8h", 0.3608, 0.3608, 0], ["O", "8j", 0.2218, 0.5, 0]], "relaxed_in": "r²SCAN", "before_relaxation": {"source": "a calculated one from the Materials Project", "space_group": "I-4m2", "cell": {"a": 9.387, "c": 5.558}, "sites": [["K", "8i", 0.3113, 0, 0.0016], ["Cu", "8g", 0.3609, 0.3609, 0], ["O", "8i", 0.2766, 0, 0.5111]]}}, "values": {"formation_energy_eV_per_atom": -1.091, "energy_above_hull_meV_per_atom": 0, "cohesive_energy_eV_per_atom": 3.62, "band_gap_eV": 1.6, "gap_is_direct": false, "least_direct_gap_eV": 1.7, "density_g_per_cm3": 3.36, "volume_Å3_per_atom": 19.54, "magnetic_order": "none", "dimensions_of_bonding": 3, "is_polar": false, "nearest_neighbours_Å": {"Cu–O": 1.82, "K–O": 2.7}, "neighbours": {"K": "4 O (2 at 2.70 and 2 at 2.76 Å) [KO₄, with angles of 94, 99 and 168°]", "Cu": "2 O at 1.82 Å (180° apart) and 2 Cu at 2.57 Å", "O": "2 Cu at 1.82 Å (90° apart) and 4 K (2 at 2.70 and 2 at 2.76 Å) [OCu₂K₄ octahedron, angles 81 to 94°]"}, "shortest_distances_of_other_pairs_Å": {"K–Cu": 3.37, "K–K": 3.5}, "lowest_mixture_of_other_formulas": [{"formula": "K3Cu5O4", "space_group": "P2_1/c", "share_of_atoms": 0.667, "formation_energy_eV_per_atom": -0.95, "structure_is_from": "the Materials Project"}, {"formula": "K3CuO2", "space_group": "P4_12_12", "share_of_atoms": 0.333, "formation_energy_eV_per_atom": -1.193, "structure_is_from": "the Materials Project"}], "energy_above_that_mixture_meV_per_atom": -60}, "measured": ["Measured at an unlisted temperature: a = 9.350 Å and c = 5.440 Å (Fischer et al., Zeitschrift für anorganische und allgemeine Chemie 585, 75, 1990; COD 1536952). The relaxed volume is 1.4% smaller. In the measured cell, the relaxed fractional coordinates put every atom within 0.03 Å of its measured place.", "Measured on KCuO (KAgO type, I-4m2): density 3.32 g/cm³ (X-ray density).", "Measured on KCuO (KAgO type, I-4m2): density 3.27 g/cm³ (directly measured density).", "Measured: volume 19.82 Å³/atom (diffraction)."], "notes_on_the_results": {"notes": ["The crystal's relaxation began in space group I-4m2 with 12 atoms in the primitive cell, and ended within 0.03 Å of the higher symmetry of space group I4/mmm.", "Another structure of this formula, one built by analogy with a form of CsCuO, in space group Cmcm, lies 20 meV per atom above the crystal.", "The relaxed crystal is itself among the listed phases, one from the Materials Project, and the Materials Project or the COD lists a sample in its space group.", "No moments survive from a start with parallel spins.", "The band gap is indirect, from the zone-boundary point k = (1, 0, 0) to Γ. The least direct gap lies at Γ. Here k is in the reciprocal axes of the conventional cell."]}, "run_times": {"relaxation_and_ground_state": ["The learned potential PET-MAD, first guess at the structure, which DFT may not use (12 atoms): 17 s on 4 vCPUs (AMD EPYC).", "r²SCAN single point (12 atoms, 45 k-points, spin-polarised): 19 s on 4 vCPUs (AMD EPYC).", "r²SCAN relaxation (12 atoms, 45 k-points, 6 steps): 18 s on 4 vCPUs (AMD EPYC).", "r²SCAN relaxation (12 atoms, 160 k-points, 2 steps): 8 s on 16 vCPUs (AMD EPYC).", "r²SCAN single point with band energies, 2 runs (12 atoms, 45 k-points): 15 s (bands at 12 k-points) and 21 s (bands at 36 k-points) on 4 vCPUs (AMD EPYC).", "Together these used 8.1 vCPU-minutes."]}}